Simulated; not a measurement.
{"formula": "Zn3InAlSe6", "space_group": "R3", "property": "piezoelectric response", "method": {"name": "r²SCAN+rVV10, from the Berry phases and stresses of strained cells, the Born charges and the vibrations at Γ, at 0 K, with the response to a field in r²SCAN", "program": "dft", "known_error": "In our tests of r²SCAN on three crystals like wurtzite, d₃₃ was 2 to 20% from the measured one, and a soft crystal's coefficients, or those whose electrons' and atoms' parts largely cancel, can be much further off."}, "notes": ["The coefficients are the independent ones of one domain, in Voigt's notation, with x along a and y in the plane of a and b. e is for a held strain, and d for a free crystal. Both change sign in the inverted crystal.", "The remaining notes are on the crystal's structure and ground state.", "The gap in r²SCAN+rVV10 is typically 20 to 30% too narrow, by our tests."], "values": {"largest_longitudinal_e_C_per_m2": 0.16, "largest_longitudinal_d_pC_per_N": 3.4, "largest_shear_d_pC_per_N": 6.2, "size_of_hydrostatic_d_pC_per_N": 0.9, "largest_longitudinal_g_mV_m_per_N": 40.9, "largest_thickness_coupling_k2_percent": 0.4, "largest_shear_thickness_coupling_k2_percent": 1.0, "largest_clamped_film_e31f_C_per_m2": 0.17, "largest_harvesting_figure_GPa": 0.37, "e_C_per_m2": {"e11": 0.08, "e14": 0.03, "e15": -0.11, "e22": -0.02, "e31": -0.1, "e33": 0.1}, "d_pC_per_N": {"d11": 1.8, "d14": 1.2, "d15": -4.9, "d22": -0.5, "d31": -1.2, "d33": 1.5}, "elastic_constants_GPa": {"C11": 78.6, "C12": 34.5, "C13": 24.4, "C33": 104, "C44": 21.6, "C14": 0.0, "C15": -0.1}}, "structure": {"cell": {"a": 6.89, "c": 19.522}, "sites": [["Zn", "9b", 0.0061, 0.3109, 0], ["In", "3a", 0, 0, 0.5004], ["Al", "3a", 0, 0, 0.1647], ["Se", "3a", 0, 0, 0.2904], ["Se", "3a", 0, 0, 0.6331], ["Se", "3a", 0, 0, 0.9451], ["Se", "9b", 0.0075, 0.3601, 0.4586]], "relaxed_in": "r²SCAN+rVV10", "starting_structure": "a calculated one, made by putting other elements into a structure from the Materials Project or the Crystallography Open Database and relaxing it with the learned potential PET-OMat"}, "ground_state": {"method": "r²SCAN+rVV10", "program": "dft", "energy_above_hull_meV_per_atom": 20, "magnetic_order": "none"}, "notes_on_the_results": {"notes": ["The longitudinal e is largest in size along (x, y, z) = (0.38, 0.83, 0.42), at −0.16 C/m². Of that, +0.22 comes from the electrons with the atoms held, and −0.38 from the atoms' shifts.", "A plate's most nearly longitudinal thickness vibration has a coupling k² of up to 0.4%, with the plate's normal along (x, y, z) = (0.38, 0.82, 0.42). Along it, the static permittivity with the cell held is 9.3, and the stiffness against stretching is 76 GPa. A shear thickness vibration's k² is up to 1.0%, with the normal along (x, y, z) = (−0.13, 0.99, 0.11). Its motion is along (x, y, z) = (0.68, 0.02, 0.73), with an e of 0.13 C/m² in size and a stiffness at zero field of 22.2 GPa. The static permittivity along that normal is 9.2.", "In a film that its substrate holds in the plane, the transverse coefficient e₃₁,f, which is the charge on its faces for a stretch in the plane, is up to 0.17 C/m² in size, with the film's normal along (x, y, z) = (0.60, 0.69, 0.41). With that normal, e₃₁,f is +0.17 C/m² for a stretch along (x, y, z) = (−0.55, −0.02, 0.84), against +0.05 for one across that. Of the +0.17, −0.43 comes from the electrons with the atoms held, and +0.60 from the atoms' shifts. The harvesting figure e₃₁,f²/ε is up to 0.37 GPa, with the normal along (x, y, z) = (0.60, 0.70, 0.40), where the film's relative permittivity is 9.3.", "In size, the largest longitudinal d is 3.4 pC/N, along (x, y, z) = (0.38, 0.83, 0.42). The largest voltage coefficient g of a plate with electrodes on its faces, which is d over the free crystal's permittivity, both along its normal, is 40.9 mV m/N, along (x, y, z) = (0.38, 0.83, 0.41). The largest shear coefficient of any cut is 6.2 pC/N in size, with the field along (x, y, z) = (−0.09, 1.00, 0.00), and the shear in a plane that contains the field. The hydrostatic coefficient, which is the polarisation that an equal pressure on all sides gives, is 0.9 pC/N in size. For a field along the polar axis, in whichever sense gives the larger result, the least of the three principal strain coefficients is −1.2 pC/N."]}, "run_times": {"this_property": ["r²SCAN+rVV10 finite-difference Γ-point phonons with their ground state (11 atoms, 4×4×4 k-mesh): 7.0 min on 16 vCPUs (Intel Xeon).", "r²SCAN DFPT permittivity and Born charges with their ground state (11 atoms, 4×4×4 k-mesh, 6×6×6 k-mesh for the density and further k-points of its own for the field's response): 3.4 min on 4 vCPUs (Intel Xeon 6975P-C).", "r²SCAN+rVV10 single point with Berry-phase polarisation (11 atoms, 5×5×5 k-mesh): 20 s on 4 vCPUs (AMD EPYC).", "r²SCAN+rVV10 single point with Berry-phase polarisation, 4 runs (11 atoms, 5×5×5 k-mesh): 16 to 20 s each on 16 vCPUs (AMD EPYC), summing to 71 s.", "Together these used 2.4 vCPU-hours."]}}